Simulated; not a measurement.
{"material": "amorphous SiO₂/largely crystalline HfO₂ with an oxide layer of 75% Al and 25% Ca", "family": "dipole layers between amorphous silica and largely crystalline hafnia", "design": {"dopant": "Ca", "codopant": "Al", "share": 75}, "added_cations_1e14_per_cm2": {"Al": 5.44, "Ca": 1.81}, "method": "Learned potentials made this structure. NEP89 quenched the two films, and PET-MAD relaxed them, and then, with every mass set to 25 u, melted the middle of the stack at 5000 K, held it at 3200 K for 4.5 ps, cooled it to 1400 K in 9 ps and then to 100 K, and relaxed it. r²SCAN at 500 eV (PAW, Γ point, dipole correction) then relaxed it for up to 12 steps, towards 0.12 eV/Å. Atoms tagged 0 stayed where the potentials put them, and those tagged 2 moved as one body. The undoped stacks' and crystalline oxides' values were calculated beforehand in the DFT code, with the same PAW files. A threshold shift is the vacuum step of a blank, which is the same stack with a layer of HfO₂, less this stack's.", "check_against_measurements": "This method missed its check: for six elements, differences between mean shifts were 0.32 V off, where 0.25 was allowed and predicting no change gives 0.44. That supports a large change's direction, and not its size. The other quantities are unchecked. Measured with Al alone, in other stacks: +40 mV for each 10¹⁴/cm² (Suarez-Segovia et al., IEEE Electron Device Letters), and +0.12 V for 0.56 nm of its oxide (Zheng et al., IEEE Transactions on Electron Devices, 2022). No measured shift was compared for Ca.", "limits": "There is no silicon channel, gate metal or fixed charge, and the layer was put at the interface by hand. The potentials have no explicit long-range electrostatics. PET-MAD's energies favour large dipoles more than r²SCAN's do, so it probably exaggerates differences between layers. The slab's free faces can set its gap. The melt's height is fixed by an assumed volume for each oxide, which the added thickness mostly repeats.", "note": "This is one small glass. Its step scatters from glass to glass by 0.6 to 1.2 V, depending on the layer, so only the mean of many is a prediction. A state's shares are as the DFT code divides it among the atoms, and another division would give other shares.", "zero_of_the_shifts": "The blank only adds HfO₂ to HfO₂, which should shift nothing, yet its vacuum step lies 0.26 ± 0.05 V from that of the stack with no layer, for an unknown cause. So the zero of these shifts is unsure by about that much, and those from the blank were mostly more negative than the measured ones. This layer's mean shift is negative from the blank and positive from the stack with no layer, so the calculation doesn't show which way it moves a threshold.", "threshold_shift_of_all_cells_V": {"mean": -0.211, "standard_error": 0.076, "cells": 126, "mean_from_the_stack_with_no_layer": 0.06}, "r2SCAN": {"vacuum_step_hafnia_less_silica_eV": 0.454, "slab_gap_eV": 3.677, "highest_filled_state_shares": {"O": 0.96, "Si": 0.0, "Hf": 0.04, "Ca": 0.0, "Al": 0.0}, "lowest_empty_state_shares": {"O": 0.68, "Si": 0.26, "Hf": 0.03, "Ca": 0.01, "Al": 0.02}, "threshold_shift_V": -1.731, "largest_force_left_eV_per_angstrom": 0.097, "dopants": {"Al": {"effective_coordination_number": 4.15, "oxygen_bond_angstrom": 1.801, "share_of_its_oxygens_on_Si": 0.43, "share_of_its_oxygens_on_Hf": 0.65}, "Ca": {"effective_coordination_number": 5.56, "oxygen_bond_angstrom": 2.445, "share_of_its_oxygens_on_Si": 0.38, "share_of_its_oxygens_on_Hf": 0.69}}, "Si_O_Si_bridges": 40, "oxygens_on_one_Si": 16, "O_O_bonds": 0}, "structure_from_the_learned_potentials": {"cell_angstrom": [10.5, 10.5, 28.0], "elements": "O O O O O O Si O Si Si Si O O O O O Si Si Si O O O O O O Si Si Si O O O Si O O O O Si O O O O Si O O O O Si Si O O Si Si O O Si O O O O O Si Si Si Si O O O Si O O O Si O O Hf O O Hf Hf Hf O O O Hf O O O O Hf O O O Hf O O Hf O O O O Hf O Hf O O Hf O O O O O O Hf Hf Hf O Hf Hf O O O Hf Hf O Hf O O O Hf O Hf O O O O O O O O Hf Hf O O Hf Ca Al O O O O Al Al Al O O O Ca O Al O O Al O", "tags": "0100011001001011101011011001110111101000011011110111000011000001101010102222111211211221221221212221112212222111221111111222111212112121212222111111111111111111111", "positions_angstrom": [[2.609, 7.785, 8.061], [4.737, 2.663, 12.245], [5.663, 5.964, 8.278], [4.306, 8.141, 6.113], [8.296, 1.01, 5.95], [7.273, 8.94, 11.061], [9.09, 7.319, 13.495], [8.242, 5.737, 7.273], [5.286, 4.387, 8.212], [1.666, 6.123, 10.954], [10.488, 8.053, 6.227], [6.395, 3.799, 7.202], [3.071, 3.28, 10.476], [2.153, 3.563, 5.493], [5.475, 3.78, 9.706], [1.336, 9.815, 9.154], [4.548, 3.712, 11.016], [8.825, 5.439, 5.787], [1.265, 8.206, 8.862], [3.838, 4.085, 7.55], [3.992, 1.356, 8.992], [4.528, 5.032, 11.95], [0.274, 1.742, 5.783], [8.802, 7.002, 11.915], [2.756, 0.899, 11.487], [6.728, 1.001, 6.28], [0.624, 3.317, 6.027], [4.984, 7.265, 15.238], [7.872, 6.898, 9.49], [10.3, 0.728, 10.749], [6.477, 1.127, 7.908], [5.366, 0.485, 8.935], [3.095, 6.875, 11.406], [5.717, 0.293, 10.494], [9.351, 3.322, 15.004], [6.797, 8.0, 7.297], [0.82, 3.746, 9.188], [1.538, 8.068, 5.709], [9.853, 0.628, 7.977], [2.889, 5.972, 6.038], [6.051, 10.086, 5.856], [4.659, 6.895, 12.073], [10.214, 3.4, 10.261], [4.785, 4.361, 5.133], [3.746, 7.183, 16.221], [1.477, 1.921, 9.184], [2.893, 1.704, 10.095], [0.335, 0.594, 9.267], [9.567, 6.902, 5.489], [1.584, 5.128, 9.618], [5.998, 9.71, 11.705], [7.534, 7.358, 10.996], [9.976, 4.324, 5.457], [4.895, 9.647, 8.177], [7.15, 6.618, 8.09], [6.222, 2.207, 5.296], [6.327, 0.164, 16.679], [4.692, 8.672, 11.933], [7.487, 4.775, 5.024], [0.604, 3.731, 7.581], [3.409, 4.463, 6.016], [5.507, 8.925, 6.859], [6.265, 3.812, 5.582], [8.897, 1.935, 14.184], [4.643, 6.701, 13.719], [0.049, 7.833, 7.879], [0.949, 5.479, 12.212], [2.859, 7.511, 6.477], [1.037, 7.543, 10.332], [9.984, 9.557, 5.878], [6.507, 4.249, 14.037], [9.77, 0.587, 6.37], [8.794, 3.604, 20.962], [1.802, 8.855, 20.969], [7.045, 10.268, 21.448], [3.545, 1.209, 22.976], [9.197, 7.757, 18.55], [7.088, 9.79, 14.915], [1.82, 4.155, 18.797], [5.296, 2.356, 22.55], [2.227, 9.426, 14.472], [3.554, 1.184, 14.396], [3.55, 8.9, 22.927], [10.32, 2.162, 16.608], [1.006, 0.525, 16.739], [1.798, 6.133, 21.16], [7.048, 6.459, 22.972], [0.165, 10.159, 19.203], [7.046, 5.018, 21.446], [1.797, 3.605, 20.965], [6.31, 6.53, 15.806], [5.3, 3.602, 20.963], [3.546, 10.268, 21.451], [7.028, 10.02, 19.2], [8.796, 8.853, 20.966], [0.353, 9.422, 15.377], [0.048, 6.459, 22.974], [5.295, 0.881, 21.162], [7.047, 1.21, 22.972], [7.56, 1.406, 14.959], [0.591, 4.592, 14.041], [3.688, 4.777, 19.35], [8.796, 2.356, 22.547], [3.548, 3.65, 22.921], [1.821, 5.792, 17.737], [1.799, 7.604, 22.552], [1.797, 0.882, 21.161], [0.046, 1.21, 22.974], [3.549, 6.457, 22.972], [3.462, 10.299, 19.325], [9.28, 5.813, 14.165], [7.004, 3.566, 16.779], [0.047, 10.27, 21.45], [3.547, 5.018, 21.446], [7.614, 4.997, 15.477], [1.112, 8.198, 16.742], [5.377, 3.965, 18.488], [3.267, 2.598, 16.013], [0.038, 5.167, 19.394], [1.184, 2.721, 12.781], [6.406, 10.364, 13.105], [5.298, 7.605, 22.548], [1.797, 2.356, 22.55], [0.046, 8.901, 22.925], [5.26, 0.19, 18.431], [10.062, 0.907, 14.732], [6.932, 5.107, 19.2], [8.797, 0.88, 21.159], [1.866, 0.794, 18.531], [5.295, 8.853, 20.963], [8.833, 9.743, 18.315], [1.377, 3.283, 15.824], [5.298, 6.13, 21.157], [0.543, 2.494, 18.454], [7.044, 8.901, 22.922], [3.679, 0.416, 16.849], [7.047, 3.652, 22.924], [7.806, 8.113, 14.089], [0.044, 3.652, 22.921], [0.047, 5.02, 21.447], [8.798, 7.605, 22.551], [8.798, 6.132, 21.16], [3.37, 3.627, 14.138], [8.777, 5.844, 18.713], [1.038, 7.644, 19.026], [10.321, 2.272, 11.647], [8.897, 2.221, 12.63], [5.888, 2.016, 18.425], [2.961, 2.488, 18.174], [9.03, 5.33, 16.919], [2.076, 6.744, 16.314], [3.657, 10.108, 15.241], [7.15, 1.812, 16.821], [8.702, 1.333, 17.534], [1.55, 5.938, 14.891], [6.136, 6.66, 11.402], [2.205, 9.103, 12.233], [5.135, 8.958, 15.094], [2.967, 2.154, 12.992], [10.369, 8.309, 13.728], [8.868, 9.439, 16.273], [4.923, 4.117, 13.493], [4.451, 3.972, 16.702]]}, "structure_after_r2SCAN": {"cell_angstrom": [10.5, 10.5, 28.0], "elements": "O O O O O O Si O Si Si Si O O O O O Si Si Si O O O O O O Si Si Si O O O Si O O O O Si O O O O Si O O O O Si Si O O Si Si O O Si O O O O O Si Si Si Si O O O Si O O O Si O O Hf O O Hf Hf Hf O O O Hf O O O O Hf O O O Hf O O Hf O O O O Hf O Hf O O Hf O O O O O O Hf Hf Hf O Hf Hf O O O Hf Hf O Hf O O O Hf O Hf O O O O O O O O Hf Hf O O Hf Ca Al O O O O Al Al Al O O O Ca O Al O O Al O", "tags": "0100011001001011101011011001110111101000011011110111000011000001101010102222111211211221221221212221112212222111221111111222111212112121212222111111111111111111111", "positions_angstrom": [[2.609, 7.785, 8.061], [4.577, 2.788, 12.224], [5.663, 5.964, 8.278], [4.306, 8.141, 6.113], [8.296, 1.01, 5.95], [7.253, 8.968, 10.912], [9.141, 7.394, 13.382], [8.242, 5.737, 7.273], [5.286, 4.387, 8.212], [1.687, 6.199, 10.871], [10.488, 8.053, 6.227], [6.395, 3.799, 7.202], [3.037, 3.325, 10.322], [2.153, 3.563, 5.493], [5.48, 3.771, 9.694], [1.358, 9.84, 9.103], [4.491, 3.766, 10.965], [8.825, 5.439, 5.787], [1.263, 8.235, 8.841], [3.838, 4.085, 7.55], [3.972, 1.385, 8.868], [4.391, 5.153, 11.771], [0.274, 1.742, 5.783], [8.865, 7.058, 11.803], [2.719, 0.946, 11.36], [6.728, 1.001, 6.28], [0.624, 3.317, 6.027], [4.987, 7.335, 15.104], [7.885, 6.876, 9.468], [10.317, 0.727, 10.718], [6.477, 1.127, 7.908], [5.338, 0.509, 8.898], [3.08, 7.036, 11.267], [5.663, 0.354, 10.451], [9.213, 3.399, 14.76], [6.797, 8.0, 7.297], [0.85, 3.799, 9.171], [1.538, 8.068, 5.709], [9.853, 0.628, 7.977], [2.889, 5.972, 6.038], [6.051, 10.086, 5.856], [4.638, 6.974, 11.958], [10.214, 3.441, 10.193], [4.785, 4.361, 5.133], [3.781, 7.298, 16.128], [1.462, 1.926, 9.1], [2.883, 1.737, 9.98], [0.352, 0.616, 9.241], [9.567, 6.902, 5.489], [1.588, 5.217, 9.524], [6.009, 9.746, 11.61], [7.547, 7.386, 10.957], [9.976, 4.324, 5.457], [4.895, 9.647, 8.177], [7.15, 6.618, 8.09], [6.222, 2.207, 5.296], [6.428, 0.035, 16.569], [4.732, 8.701, 11.873], [7.487, 4.775, 5.024], [0.604, 3.731, 7.581], [3.409, 4.463, 6.016], [5.507, 8.925, 6.859], [6.265, 3.812, 5.582], [8.774, 1.998, 13.982], [4.558, 6.622, 13.626], [0.049, 7.833, 7.879], [1.031, 5.502, 12.119], [2.859, 7.511, 6.477], [0.974, 7.596, 10.301], [9.984, 9.557, 5.878], [6.283, 4.392, 13.874], [9.77, 0.587, 6.37], [8.571, 3.625, 20.638], [1.578, 8.876, 20.645], [6.822, 10.29, 21.123], [3.322, 1.23, 22.652], [8.939, 7.79, 18.172], [7.111, 9.814, 14.755], [1.63, 4.283, 18.399], [5.073, 2.377, 22.226], [2.234, 9.508, 14.277], [3.42, 1.315, 14.18], [3.327, 8.922, 22.603], [10.129, 2.314, 16.429], [1.003, 0.768, 16.529], [1.574, 6.154, 20.835], [6.824, 6.481, 22.647], [-0.101, 10.191, 18.9], [6.823, 5.04, 21.122], [1.574, 3.627, 20.641], [6.328, 6.614, 15.643], [5.076, 3.623, 20.639], [3.323, 10.289, 21.127], [6.821, 10.048, 18.988], [8.573, 8.874, 20.641], [0.361, 9.614, 15.208], [-0.175, 6.481, 22.65], [5.072, 0.903, 20.838], [6.824, 1.232, 22.648], [7.473, 1.446, 14.8], [0.742, 4.703, 13.983], [3.488, 4.803, 19.021], [8.572, 2.378, 22.223], [3.325, 3.672, 22.597], [1.696, 6.011, 17.503], [1.576, 7.626, 22.227], [1.574, 0.904, 20.837], [-0.177, 1.232, 22.65], [3.325, 6.479, 22.648], [3.218, 10.39, 18.995], [9.345, 5.912, 14.073], [6.855, 3.582, 16.513], [-0.177, 10.291, 21.126], [3.324, 5.04, 21.121], [7.562, 4.989, 15.233], [1.117, 8.418, 16.572], [5.198, 3.972, 18.237], [3.088, 2.576, 15.875], [-0.132, 5.272, 19.081], [1.078, 2.733, 12.656], [6.438, 10.446, 12.965], [5.074, 7.626, 22.223], [1.574, 2.377, 22.225], [-0.177, 8.922, 22.601], [5.066, 0.197, 18.182], [9.994, 1.035, 14.538], [6.719, 5.139, 18.902], [8.573, 0.901, 20.835], [1.546, 0.941, 18.484], [5.072, 8.875, 20.638], [8.572, 9.785, 18.026], [1.233, 3.544, 15.866], [5.074, 6.152, 20.833], [0.312, 2.606, 18.301], [6.821, 8.923, 22.598], [3.856, 0.529, 16.482], [6.824, 3.674, 22.599], [7.803, 8.142, 13.898], [-0.18, 3.674, 22.596], [-0.177, 5.042, 21.123], [8.574, 7.626, 22.226], [8.574, 6.153, 20.836], [3.029, 3.826, 13.951], [8.572, 5.88, 18.445], [0.791, 7.721, 18.755], [10.234, 2.304, 11.56], [8.74, 2.225, 12.422], [5.74, 2.019, 18.124], [2.783, 2.502, 17.949], [8.955, 5.149, 16.746], [2.081, 6.979, 16.137], [3.699, 10.213, 14.927], [7.003, 1.832, 16.636], [8.581, 1.393, 17.337], [1.592, 6.197, 14.691], [6.162, 6.682, 11.408], [1.945, 9.175, 12.106], [5.127, 8.99, 14.815], [2.85, 2.275, 12.816], [10.387, 8.45, 13.548], [8.897, 9.517, 15.991], [4.627, 4.489, 13.491], [4.296, 3.968, 16.413]]}, "run_times": ["melt and quench of 2 cells with the learned potential PET-MAD, 64 runs (163 atoms): 1,989 to 5,285 s each on 4 vCPUs (AMD EPYC, Intel Xeon).", "r²SCAN relaxation, 127 runs (163 atoms): 100 to 832 s each on 16 vCPUs (AMD EPYC, Intel Xeon).", "HSE06 single point, 4 runs (163 atoms): 403 to 799 s each on 16 vCPUs (AMD EPYC, Intel Xeon)."]}